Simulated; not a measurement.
{"formula": "C26H34O8", "space_group": "P1", "property": "orbital make-up of the electronic states", "method": {"name": "r²SCAN+rVV10, with Löwdin's projections of the states", "program": "our DFT code", "known_error": "In our tests on 61 crystals, our DFT code and VASP agreed within 0.05 eV on a centre and 1 point on a share nine times in ten, but another choice of orbitals often changes a share by 10 to 60% of itself, and typically moves a centre by 0.1 eV, or by 0.3 for an early metal's d and 0.7 for a metal's p."}, "notes": ["Our DFT code projects the states on free atoms' orbitals, made orthogonal by Löwdin's method, and our own script averages over energy, so counts and shares are approximate.", "A shell's centre is the mean energy of the middle 80% of its filled states, over all its element's atoms, and its marks are the means around their 10% and 90% points. Its count includes its share of the bonds, so a formally empty shell has one too.", "What a shell has below the lowest energy that is counted, as in the 2s bands of N, O and F, is left out, so its count can be short.", "Energies are from the valence-band top, and states are counted down to −12 eV. A shell may have gaps between its marks, so its centre is a mean and needn't be a level. Weight in a distant band can pull a mark far out, and the centre too.", "The shares of the highest filled and the lowest empty state are means over any states that are degenerate with them. Those within 0.3 eV can differ, since a flatter band nearby can outweigh that state.", "The rest of the states lies in shells that aren't named, such as most elements' outer s, or in no orbital, as between the atoms.", "The remaining notes are on the crystal's structure and ground state.", "In a crystal of molecules, the gap in r²SCAN+rVV10 was typically 35 to 45% narrower than by G₀W₀ in our tests."], "caution": "The crystal's structure or ground state is in some doubt; see the notes after the results.", "values": {"filled_shells": {"C 2p": {"electrons_per_atom": 2.7, "centre_eV": -5.05, "lower_mark_eV": -9.0, "upper_mark_eV": -2.1}, "H 1s": {"electrons_per_atom": 0.7, "centre_eV": -5.04, "lower_mark_eV": -9.4, "upper_mark_eV": -2.6}, "O 2p": {"electrons_per_atom": 4.5, "centre_eV": -4.21, "lower_mark_eV": -7.9, "upper_mark_eV": -1.1}}, "shares_within_0.3_eV_of_the_valence_band_top_percent": {"O 2p": 59, "C 2p": 33, "H 1s": 5, "the rest": 4}, "shares_within_0.3_eV_of_the_conduction_band_bottom_percent": {"C 2p": 59, "O 2p": 29, "H 1s": 4, "the rest": 8}, "shares_of_the_highest_filled_state_percent": {"O 2p": 58, "C 2p": 34, "H 1s": 4, "the rest": 3}, "shares_of_the_lowest_empty_state_percent": {"C 2p": 59, "O 2p": 30, "H 1s": 3, "the rest": 8}}, "structure": {"cell": {"a": 6.318, "b": 6.881, "c": 13.759, "alpha": 104.61, "beta": 93.5, "gamma": 102.08}, "sites": [["C", "1a", 0, 0, 0], ["C", "1a", 0.0011, 0.2263, 0.0578], ["C", "1a", 0.0102, 0.241, 0.1695], ["C", "1a", 0.0346, 0.0626, 0.6624], ["C", "1a", 0.1606, 0.6722, 0.8225], ["C", "1a", 0.2295, 0.9723, 0.028], ["C", "1a", 0.3229, 0.6679, 0.5003], ["C", "1a", 0.562, 0.7881, 0.2757], ["C", "1a", 0.5842, 0.0128, 0.3272], ["C", "1a", 0.5957, 0.473, 0.7942], ["C", "1a", 0.6074, 0.7398, 0.1655], ["C", "1a", 0.6775, 0.8287, 0.5777], ["C", "1a", 0.7479, 0.3815, 0.3404], ["C", "1a", 0.7661, 0.6053, 0.8543], ["C", "1a", 0.7862, 0.1636, 0.312], ["C", "1a", 0.7583, 0.0373, 0.8508], ["C", "1a", 0.7948, 0.6273, 0.9665], ["C", "1a", 0.8215, 0.8726, 0.1471], ["C", "1a", 0.82, 0.1037, 0.1986], ["C", "1a", 0.8147, 0.8499, 0.0309], ["C", "1a", 0.8314, 0.9137, 0.6773], ["C", "1a", 0.8915, 0.7294, 0.7058], ["C", "1a", 0.9733, 0.1541, 0.387], ["C", "1a", 0.9464, 0.7461, 0.818], ["C", "1a", 0.9613, 0.9721, 0.8838], ["C", "1a", 1.0134, 0.8049, 0.1921], ["H", "1a", 0.0508, 0.6746, 0.1379], ["H", "1a", -0.0118, 0.2009, 0.6519], ["H", "1a", 0.1279, 0.2416, 0.3739], ["H", "1a", 0.1007, 0.0753, 0.8653], ["H", "1a", 0.0995, 0.9899, 0.5947], ["H", "1a", 0.1611, 0.9276, 0.2158], ["H", "1a", 0.1447, 0.5372, 0.7586], ["H", "1a", 0.161, 0.1059, 0.7265], ["H", "1a", 0.1928, 0.6274, 0.8911], ["H", "1a", 0.2296, 0.8126, 0.0237], ["H", "1a", 0.1667, 0.6134, 0.525], ["H", "1a", 0.2728, 0.4232, 0.1026], ["H", "1a", 0.2998, 0.7907, 0.8161], ["H", "1a", 0.2934, 0.0626, 0.1053], ["H", "1a", 0.3432, 0.0257, 0.979], ["H", "1a", 0.3161, 0.7854, 0.4606], ["H", "1a", 0.4003, 0.7026, 0.2826], ["H", "1a", 0.3776, 0.5405, 0.4523], ["H", "1a", 0.4722, 0.7597, 0.1182], ["H", "1a", 0.4771, 0.3772, 0.8264], ["H", "1a", 0.5709, 0.451, 0.7132], ["H", "1a", 0.6132, 0.5767, 0.1405], ["H", "1a", 0.6091, 0.3924, 0.2922], ["H", "1a", 0.6768, 0.7385, 0.3213], ["H", "1a", 0.6545, 0.5238, 0.9833], ["H", "1a", 0.6635, 0.8921, 0.0103], ["H", "1a", 0.6761, 0.1273, 0.1577], ["H", "1a", 0.7124, 0.4229, 0.4184], ["H", "1a", 0.893, 0.4931, 0.3338], ["H", "1a", 0.8489, 0.2626, 0.0345], ["H", "1a", 0.9397, 0.2216, 0.4635], ["H", "1a", 0.939, 0.573, 0.9854], ["H", "1a", 0.9735, 0.7541, 0.2589], ["H", "1a", 0.9895, -0.0018, 0.3828], ["O", "1a", 0.1679, 0.3549, 0.2264], ["O", "1a", 0.1786, 0.3682, 0.0385], ["O", "1a", 0.4544, 0.0704, 0.383], ["O", "1a", 0.4735, 0.7582, 0.5925], ["O", "1a", 0.6343, 0.1084, 0.9052], ["O", "1a", 0.7106, 1.0138, 0.7514], ["O", "1a", 0.7419, 0.8211, 0.4966], ["O", "1a", 0.9011, 0.5791, 0.6395]], "relaxed_in": "r²SCAN+rVV10", "starting_structure": "a measured one from the Crystallography Open Database"}, "ground_state": {"method": "r²SCAN+rVV10", "program": "our DFT code", "energy_above_hull_meV_per_atom": 182, "magnetic_order": "none"}, "notes_on_the_results": {"notes": ["The remaining notes are on the crystal's structure and ground state.", "The crystal's relaxation moved far from the starting structure.", "Its volume ends 7% smaller than in the measured structure from which it began. The calculation leaves out thermal and zero-point expansion."]}, "run_times": {"this_property": ["Our DFT code, r²SCAN+rVV10 single point with density of states (68 atoms, 48 k-points, 405-point k-mesh for the density of states): 3.3 min on 16 vCPUs (AMD EPYC)."]}}